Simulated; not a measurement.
{"formula": "Nb4MnPt5", "space_group": "P4/mmm", "property": "altermagnetism and spin splitting", "method": {"name": "r²SCAN", "program": "dft", "known_error": "Its classing of a given order agreed with a second analysis for all 137 antiferromagnets in our tests, so it is as sure as the calculated order and structure."}, "notes": ["In the calculated order, spins are opposed in all of the Mn–Mn pairs at 2.81 Å and in none at 3.98 Å. The real crystal's pattern can be another.", "The values leave out spin–orbit coupling.", "The remaining notes are on the crystal's structure and ground state.", "r²SCAN can give a metal moments that are too large, or that the real one lacks, and can choose the wrong order."], "values": {"is_altermagnet": false, "largest_spin_moment_within_a_sphere_μB": 4.05}, "structure": {"cell": {"a": 2.812, "c": 20.078}, "sites": [["Nb", "2g", 0, 0, 0.1938], ["Nb", "2g", 0, 0, 0.398], ["Mn", "1a", 0, 0, 0], ["Pt", "1d", 0.5, 0.5, 0.5], ["Pt", "2h", 0.5, 0.5, 0.0937], ["Pt", "2h", 0.5, 0.5, 0.2954]], "relaxed_in": "r²SCAN", "starting_structure": "a calculated one from the Alexandria database"}, "ground_state": {"method": "r²SCAN", "program": "dft", "energy_above_hull_meV_per_atom": 3, "magnetic_order": "antiferromagnetic"}, "notes_on_the_results": {"notes": ["It isn't an altermagnet, since a translation takes one spin's atoms to the other's, which makes the two spins' bands the same at every k-point. None of the orders that were searched is one."]}}